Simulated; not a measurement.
{"formula": "Ba4Pt3Au", "space_group": "Pmm2", "property": "orbital make-up of the electronic states", "method": {"name": "r²SCAN, with Löwdin's projections of the states", "program": "our DFT code", "known_error": "In our tests on 61 crystals, our DFT code and VASP agreed within 0.05 eV on a centre and 1 point on a share nine times in ten, but another choice of orbitals often changes a share by 10 to 60% of itself, and typically moves a centre by 0.1 eV, or by 0.3 for an early metal's d and 0.7 for a metal's p."}, "notes": ["Our DFT code projects the states on free atoms' orbitals, made orthogonal by Löwdin's method, and our own script averages over energy, so counts and shares are approximate.", "A shell's centre is the mean energy of the middle 80% of its filled states, over all its element's atoms, and its marks are the means around their 10% and 90% points. Its count includes its share of the bonds, so a formally empty shell has one too.", "Energies are from the Fermi level, and states are counted down to −12 eV, or −17 for Ba 5p. A shell may have gaps between its marks, so its centre is a mean and needn't be a level. Weight in a distant band can pull a mark far out, and the centre too.", "Densities of states are of both spins, and are converged to about 5%, except beside narrow peaks and in dips. Those at the Fermi level are averaged over about 0.1 eV, so beside a steep edge they take in its tail.", "The rest of the states lies in shells that aren't named, such as most elements' outer s, or in no orbital, as between the atoms. Most metals' empty p shells aren't projected on, so their neighbours' counts and shares take in part of that weight.", "The empty d shell of Ba is projected on for the shares, and not for the counts.", "The d shell of Ba is wide enough to take in part of the neighbours' states, so its weight at the Fermi level can be too high.", "These states are calculated without spin–orbit coupling, which would split Au 5d, Ba 5p and Pt 5d."], "structure": {"cell": {"a": 4.381, "b": 4.745, "c": 11.753}, "sites": [["Ba", "1a", 0, 0, 0], ["Ba", "1b", 0, 0.5, 0.2876], ["Ba", "1c", 0.5, 0, 0.5054], ["Ba", "1d", 0.5, 0.5, 0.7679], ["Pt", "1a", 0, 0, 0.7206], ["Pt", "1b", 0, 0.5, 0.5609], ["Pt", "1c", 0.5, 0, 0.2138], ["Au", "1d", 0.5, 0.5, 0.0684]], "relaxed_in": "r²SCAN", "starting_structure": "a calculated one from the Alexandria database"}, "values": {"filled_shells": {"Ba 5p": {"electrons_per_atom": 6.0, "centre_eV": -13.87, "lower_mark_eV": -14.3, "upper_mark_eV": -13.5}, "Pt 5d": {"electrons_per_atom": 9.5, "centre_eV": -2.51, "lower_mark_eV": -3.4, "upper_mark_eV": -1.7}, "Au 5d": {"electrons_per_atom": 9.8, "centre_eV": -4.83, "lower_mark_eV": -5.2, "upper_mark_eV": -3.9}}, "states_at_the_fermi_level_per_eV_per_atom": 0.31, "mean_states_per_eV_per_atom_in_ranges_from_the_fermi_level": {"−1.5 to 0 eV": 0.34, "−0.3 to 0 eV": 0.24, "0 to 0.3 eV": 0.47, "0 to 1.5 eV": 0.71}, "shares_at_the_fermi_level_percent": {"Ba 5d": 54, "Pt 5d": 8, "Au 5d": 1, "the rest": 37}, "states_at_the_fermi_level_per_eV_per_atom_of_its_element": {"Ba 5d": 0.33, "Pt 5d": 0.062, "Au 5d": 0.023}}, "ground_state": {"method": "r²SCAN", "program": "our DFT code", "energy_above_hull_meV_per_atom": 22, "magnetic_order": "none"}, "notes_on_the_results": {"notes": ["Within 1.5 eV of the Fermi level the density of states, per eV and atom and averaged over about 0.1 eV, is highest (1.22) at the lower end of that range. Within 1.5 eV of the Fermi level it is lowest (0.034) at −0.80 eV."]}, "run_times": {"this_property": ["Our DFT code, r²SCAN single point with density of states, 2 runs (8 atoms, 192 k-points, 1,260-point k-mesh for the density of states): 53 s each on 16 vCPUs (AMD EPYC).", "Of these, the runs added for the analysis of the shells (methods run: r²SCAN) used 14 vCPU-minutes.", "Of these, the runs added for the analysis of the Fermi level (methods run: r²SCAN) used 14 vCPU-minutes.", "A calculation may also rest on runs that weren't added for it."]}}